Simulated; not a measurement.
{"formula": "FeCoNiIr", "space_group": "Pmmm", "property": "magnetocrystalline anisotropy and orbital moments", "method": {"name": "r²SCAN with spin–orbit coupling, in the projected form, by second variation, summed by tetrahedra", "program": "dft", "known_error": "On 20 ferromagnetic metals in our tests, given their measured structures and orders, it had the measured easy direction for 16 and the anisotropy constant within a factor of two for 10, but another order can reverse its sign. r²SCAN has no unique form for spins that can tilt. On 60 random magnets with small cells, in the DFT code but with smearing, older PAW data and coarser k-meshes, the spin–orbit part in its multicollinear form, which we trust less, differed from the projected form's by a median of 21%, and had the other sign for 6. In the projected form, second variation came within 10% of self-consistent runs for 56 of the 58 of those that had both."}, "notes": ["The anisotropy field is 2K/M, the magnetic hardness is √(K/μ₀M²), and the bound on the energy product is for a coercivity as large as that field.", "The anisotropy is for 0 K, and includes the dipolar energy. We haven't tested the orbital moments against measurements.", "The remaining notes are on the crystal's structure and ground state.", "r²SCAN puts the magnetic metals Cr, Fe and Co too low in energy beside many of their compounds, so one that has been made can seem unstable, most of all where that element is among its competing phases.", "r²SCAN can give a metal moments that are too large, or that the real one lacks, and can choose the wrong order."], "caution": "Some of these results are doubtful; see the notes after them.", "structure": {"cell": {"a": 3.565, "b": 3.703, "c": 3.661}, "sites": [["Fe", "1a", 0, 0, 0], ["Co", "1f", 0.5, 0.5, 0], ["Ni", "1d", 0.5, 0, 0.5], ["Ir", "1g", 0, 0.5, 0.5]], "relaxed_in": "r²SCAN", "starting_structure": "a calculated one from the Alexandria database"}, "values": {"anisotropy_constant_MJ_per_m3": 0.79, "anisotropy_energy_meV_per_magnetic_atom": 0.08, "easy_axis": "a", "hard_axis": "b", "direction_is_clear_of_the_k_point_error": true, "anisotropy_field_T": 1.3, "magnetic_hardness_parameter": 0.66, "bound_on_the_energy_product_kJ_per_m3": 456, "spin_magnetisation_T": 1.51, "orbital_moments_μB": {"spins along a": {"Fe": 0.091, "Co": 0.083, "Ni": 0.03, "Ir": 0.083}, "spins along c": {"Fe": 0.071, "Co": 0.081, "Ni": 0.031, "Ir": 0.08}}}, "ground_state": {"method": "r²SCAN", "program": "dft", "energy_above_hull_meV_per_atom": 45, "magnetic_order": "ferromagnetic"}, "notes_on_the_results": {"notes": ["Spin–orbit coupling is added to the collinear state by second variation. In r²SCAN the spin moments within atomic spheres are Fe 3.16, Co 2.00, Ni 0.72, Ir 0.66 μB. The magnetic atoms are taken to be those of Fe, Co and Ni.", "The easiest direction is a. Spins along c cost 0.080 meV per magnetic atom more, and along b, the hardest, 0.125. The barrier between the first two is K = 0.79 MJ/m³, to within about 0.20 from the k-points and how they are summed.", "In meV per magnetic atom, the energy along c less that along a is made of +0.0256 from spin–orbit coupling in second variation with smearing, +0.0398 from removing the smearing and +0.0145 from the dipolar fields between the atoms (without a sample's shape). Half the change in each element's spin–orbit energy is Fe +0.2428, Co +0.0166, Ni −0.3583, Ir +0.1486. That splits what two elements cause together equally between them, and would add up to the first part if second order were exact. The shares leave out what removing the smearing adds, so they are at best a rough guide to which element causes the anisotropy.", "Orbital moments are means over a site's atoms, projected on orthogonalised (Löwdin) atomic orbitals, in second variation, and positive where parallel to the atom's spin.", "The elements' parts nearly cancel, so second variation may be far off a self-consistent result.", "The dipolar part is summed over the spin density of the run without spin–orbit coupling. It leaves out each atom's field on itself, taking an atom to be all the points that lie nearest to it. With touching spheres as the atoms, it would be +0.014 meV per magnetic atom, in place of +0.015.", "In its projected form, r²SCAN sees the spin density only along the direction that is being tested, so a tilt of the spins away from that direction has no exchange field.", "By the DFT code's own check, second variation's spin–orbit part may be off even in sign, through terms of higher order in the coupling or too coarse a k-mesh.", "The finest k-mesh has 23,328 points. The directions' energies are summed on it by tetrahedra, which have no smearing but converge more slowly with the k-mesh. The density, the spin and orbital moments and the elements' shares have a Gaussian smearing of 0.1 eV. The PAW data and the cutoff, of 627 eV, are the defaults of the DFT code."]}, "run_times": {"this_property": ["r²SCAN single point (4 atoms, 864 k-points, spin-polarised): 32 s on 4 vCPUs (Intel Xeon).", "NumPy and SciPy, dipolar sum over the spin density: 2 s on 4 vCPUs (Intel Xeon).", "r²SCAN single point with force-theorem magnetic anisotropy, continued from the converged state, 2 runs (4 atoms, 864 k-points, spin-polarised): 3.6 min (6,912-point k-mesh for the non-self-consistent bands) and 8.1 min (23,328-point k-mesh for the non-self-consistent bands) on 4 vCPUs (Intel Xeon).", "Together these used 49 vCPU-minutes."]}}